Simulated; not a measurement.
{"material": "amorphous InGaZnO₄", "defect": "Re in place of In", "method": "These results are calculated by density functional theory, in the hybrid HSE06 unless a key names another functional. The film is modelled by 6 periodic cells, with no surface, which were chosen from 8 for a low energy and a wide gap. First the learned potential PET-MAD-S 1.6 quenched them from the melt at about 60 K/ps, with springs to keep hot anions from pairing. r²SCAN then aged each by keeping whichever of over 100 local disturbances lowered it, and r²SCAN+rVV10 relaxed it to zero stress. Plain r²SCAN then relaxed its atoms once more. Each site is a random In atom of a cell. The film only relaxes about the defect, and isn't melted or annealed with it, so an impurity that was there during growth may be bonded otherwise. Our plane-wave PAW DFT code relaxed each charge at fixed volume and spin, first in r²SCAN (500 eV) from distorted starts and from the neighbouring charges' structures, and then in HSE06 (450 eV) from the best of those, at the k-point (¼, ¼, ¼), with Γ too for the band edges. Spin–orbit coupling and zero-point motion are left out. Charged cells have Kumagai and Oba's correction, and vertical levels that of Gake et al., both in our own code, with the film's dielectric constants from perturbation theory in r²SCAN, at Γ in one to three of its cells.", "known_error": "In our tests, mostly on vacancies, H and main-group guests in oxides and nitrides, a site's thermodynamic level in HSE06 moved by 0.05 eV in VASP at the same structures (root mean square), by 0.2 in a cell four times as large, and by 0.2 with 60% more starts, which moved a mean of six sites by 0.1. Most hardly moved, and a few by 1 eV or more. Those starts moved HSE06's vertical levels by 0.4 eV, and formation energies in both HSE06 and r²SCAN by 0.2, apart from two sites in Si₃N₄. Where we compared them, HSE06's gaps of such cells lay from about 1.5 eV under measured ones (SiO₂ and AlN) to about 1 over (Nb₂O₅), so whether a level near an edge is in a real film's gap isn't settled.", "check_against_measurements": "In HSE06, eleven vertical levels in amorphous oxides were 0.9 eV from measured absorption, photoemission and detrapping energies (root mean square), which misses our bar of 0.6, though an absorption also has the attraction that these leave out. The error in a change was 1.2 eV, against 2.1 for predicting none. HSE06's thermodynamic levels in two silicate glasses failed against redox potentials in melts: under 80% of pairs were in order, and changes were worse than predicting none. A melt compensates each charge and these cells don't, and the errors follow the defect's charge, by about 1 eV for each unit.", "definitions": "A level is the Fermi level at which two relaxed charges are equal in energy, whatever barrier lies between them. A vertical level keeps the atoms of its first charge, and has no attraction between electron and hole. Each method's edges are its own highest filled and lowest empty levels of the same cell with nothing added. They can be tail states, and they and the film's own traps can lie on the miscoordinated atoms that a fast quench leaves. U is the level at which a charge gains an electron less that at which it loses one. It is given only at sites where every carrier is on or beside the defect, and the spin on the Re changes in both steps with no bond between anions made or broken, so its mean needn't be the difference of the mean levels. A carrier counts as spread if under about half of it lies in a sphere of 15 atoms' volume. So small a cell can't hold a shallow, hydrogen-like state. A state with no unpaired electron is spin-restricted. Each method has its own state of each charge, which is the lowest that it found, except that one with a spread carrier has to be 0.7 eV lower to count, and one with a carrier trapped elsewhere 0.5 eV. Charges that weren't tried can be lower, as the film itself can trap further carriers. A bond is any contact within 0.45 Å of the covalent radii's sum that no third atom bridges at over 80°. Formation energies have the Fermi level at the method's own valence edge, and exchange atoms with hcp Re and tetragonal In. They leave out what the glass itself gained, where undoing the defect shows a gain. If the Re held all the change, its formal valence would be the charge plus 3. An atom's spin or share is that in its Voronoi cell.", "charges_tried": ["+3", "+2", "+1", "0", "−1"], "charges_left_out_as_too_large_for_the_cell": ["+4"], "site": "6 of 6", "place_angstrom": [0.25, 2.29, 8.01], "bonds_of_the_In_that_was_there_in_r2scan": "O at 2.11, O at 2.11, O at 2.13, O at 2.21, O at 2.24 Å", "the_host_cells_atoms_by_number_of_bonds_in_r2scan": {"Ga": {"4": 10, "5": 4, "6": 1}, "In": {"5": 8, "6": 7}, "O": {"3": 29, "4": 31}, "Zn": {"3": 1, "4": 10, "5": 4}}, "structure_before_relaxing_made_from_the_r2scan_host": {"lattice_angstrom": [[10.852, 0.009, 0.116], [0.005, 11.096, 0.023], [0.115, 0.02, 10.898]], "positions_angstrom": {"Ga1": [1.98, 8.16, 0.97], "Ga2": [5.51, 4.21, 3.62], "Ga3": [10.78, 1.68, 2.45], "Ga4": [3.16, 4.22, 8.77], "Ga5": [2.85, 0.72, 4.8], "Ga6": [7.01, 8.14, 6.9], "Ga7": [9.15, 3.21, 10.74], "Ga8": [-0.01, 5.17, 2.72], "Ga9": [3.76, 7.09, 9.47], "Ga10": [5.55, 5.18, 7.57], "Ga11": [4.86, 7.73, 2.02], "Ga12": [4.9, 6.99, 5.09], "Ga13": [1.64, 10.48, 9.37], "Ga14": [3.97, 1.52, 7.95], "Ga15": [0.06, 2.41, 5.04], "In16": [0.74, 5.44, 10.12], "In17": [9.33, 0.13, 10.84], "In18": [3.83, 9.48, 6.91], "In19": [6.89, 8.58, 10.39], "In20": [1.81, 6.89, 6.87], "In21": [9.7, 8.4, 8.48], "In22": [9.42, 7.43, 0.89], "In23": [10.63, 9.72, 3.07], "In24": [7.03, 9.74, 2.78], "In25": [8.84, 0.07, 5.67], "In26": [7.78, 1.88, 2.81], "In27": [2.65, 11.22, 1.82], "In28": [6.36, 1.34, 10.68], "In29": [6.59, 5.05, 0.94], "O30": [7.24, 0.03, 4.24], "O31": [2.4, 2.44, 8.46], "O32": [6.36, 2.83, 1.26], "O33": [9.89, 6.07, 4.13], "O34": [5.69, 9.21, 1.35], "O35": [6.45, 10.56, 9.72], "O36": [4.61, 5.48, 9.2], "O37": [4.25, 0.77, 0.54], "O38": [7.52, 0.29, 1.38], "O39": [4.84, 8.38, 10.06], "O40": [3.23, 7.75, 5.34], "O41": [2.32, 6.85, 10.66], "O42": [8.4, 1.73, 9.76], "O43": [2.53, 4.11, 10.57], "O44": [-0.14, 0.96, 6.41], "O45": [4.26, 1.05, 6.19], "O46": [8.71, 8.5, 2.8], "O47": [10.74, 3.49, 9.83], "O48": [7.59, 7.55, 8.59], "O49": [2.96, 8.03, 8.11], "O50": [9.97, 6.67, 9.68], "O51": [7.92, 4.44, 10.33], "O52": [2.38, 10.36, 5.8], "O53": [7.41, 1.24, 6.77], "O54": [4.79, 6.08, 1.21], "O55": [9.07, 9.21, 10.45], "O56": [1.63, 5.49, 5.31], "O57": [1.62, 2.02, 1.53], "O58": [10.26, 9.62, 5.09], "O59": [10.41, 0.04, 1.59], "O60": [4.02, 0.57, 3.37], "O61": [1.85, 5.41, 2.53], "O62": [0.33, 8.14, 1.71], "O63": [2.05, 2.44, 4.96], "O64": [2.31, 9.88, 11.06], "O65": [9.35, 2.55, 1.52], "O66": [4.03, 3.65, 2.54], "O67": [5.84, 9.59, 6.77], "O68": [3.09, 8.12, 2.42], "O69": [3.36, 10.88, 8.65], "O70": [6.24, 2.58, 4.07], "O71": [5.53, 6.85, 6.8], "O72": [7.85, 7.39, 5.49], "O73": [10.42, 3.55, 6.54], "O74": [10.58, 7.14, 6.85], "O75": [5.79, 7.75, 3.66], "O76": [4.19, 3.95, 7.16], "O77": [1.3, 11.23, 3.43], "O78": [8.48, 9.68, 7.24], "O79": [10.24, 5.44, 1.14], "O80": [9.61, 1.44, 4.08], "O81": [7.25, 4.56, 7.67], "O82": [7.41, 6.98, 0.69], "O83": [0.5, 0.83, 9.68], "O84": [4.46, 5.23, 4.71], "O85": [0.61, 9.52, 8.22], "O86": [7.01, 5.08, 3.0], "O87": [1.76, 5.32, 8.25], "O88": [5.48, 2.07, 8.86], "O89": [0.21, 3.41, 3.37], "Zn90": [6.93, 10.81, 7.91], "Zn91": [4.45, 10.25, 10.31], "Zn92": [3.23, 5.01, 1.14], "Zn93": [7.74, 6.73, 3.68], "Zn94": [10.51, 5.32, 5.87], "Zn95": [1.59, 2.38, 10.54], "Zn96": [7.19, 2.69, 8.01], "Zn97": [9.67, 7.8, 5.23], "Zn98": [2.2, 3.36, 3.05], "Zn99": [2.99, 4.13, 5.66], "Zn100": [5.96, 1.13, 5.34], "Zn101": [0.63, 10.22, 6.4], "Zn102": [4.82, 1.91, 2.2], "Zn103": [8.26, 5.74, 8.96], "Zn104": [2.43, 6.71, 3.83], "Re105": [0.25, 2.29, 8.01]}}, "gap_in_hse06_ev": 2.77, "gap_in_r2scan_ev": 1.54, "levels": [{"charges": "+3/+2", "above_valence_edge_in_hse06_ev": 2.01, "below_conduction_edge_in_hse06_ev": 0.76, "above_valence_edge_in_r2scan_ev": 1.31}, {"charges": "+2/+1", "above_valence_edge_in_hse06_ev": 3.52, "below_conduction_edge_in_hse06_ev": -0.75, "above_valence_edge_in_r2scan_ev": 2.53, "notes_on_hse06": ["Here it lies above the conduction edge, so charge +1 is at best metastable."]}, {"charges": "+1/0", "above_valence_edge_in_hse06_ev": 2.75, "below_conduction_edge_in_hse06_ev": 0.02, "above_valence_edge_in_r2scan_ev": 2.01, "notes_on_hse06": ["Here neither charge is the lowest anywhere in the gap."]}, {"charges": "0/−1", "above_valence_edge_in_hse06_ev": null, "below_conduction_edge_in_hse06_ev": null, "notes_on_hse06": ["Here there is no value, as a carrier is spread over the cell at charge −1."]}, {"charges": "+2/0", "above_valence_edge_in_hse06_ev": 3.14, "below_conduction_edge_in_hse06_ev": -0.37, "above_valence_edge_in_r2scan_ev": 2.27, "notes_on_hse06": ["Here it lies above the conduction edge, so charge 0 is at best metastable."]}], "vertical_levels": [{"from_charge": "+3", "to_charge": "+2", "above_valence_edge_in_hse06_ev": 2.92, "below_conduction_edge_in_hse06_ev": -0.15, "notes_on_hse06": ["Here it lies within the conduction band."]}, {"from_charge": "+2", "to_charge": "+3", "above_valence_edge_in_hse06_ev": 1.12, "below_conduction_edge_in_hse06_ev": 1.65}, {"from_charge": "+1", "to_charge": "+2", "above_valence_edge_in_hse06_ev": 0.7, "below_conduction_edge_in_hse06_ev": 2.07}, {"from_charge": "0", "to_charge": "+1", "above_valence_edge_in_hse06_ev": 0.67, "below_conduction_edge_in_hse06_ev": 2.1}], "u_by_charge_in_hse06_ev": {"+2": 1.51, "+1": -0.77}, "states_in_hse06": [{"charge": "+3", "unpaired_electrons": 1, "carriers": "on or beside the defect", "lowest_of_the_charges_tried_at_fermi_levels": "below 2.01 eV", "formation_energy_in_r2scan_ev": -2.88, "correction_included_in_hse06_ev": 0.84, "bonds_of_the_added_Re": "O at 1.74, O at 1.82, O at 1.89, O at 1.95, O at 2.06, O at 2.21 Å", "atoms_with_most_spin": [{"atom": "Re105", "spin": 0.75}], "unpaired_electrons_tried_in_either_method": [1], "starts": {"HSE06": 1, "r²SCAN": 8}, "largest_force_ev_per_angstrom": 0.008, "relaxed_positions_of_atoms_that_moved_over_0.15_angstrom": {"Ga1": [1.88, 8.31, 0.71], "Ga2": [5.71, 4.28, 4.03], "Ga4": [3.54, 4.47, 9.09], "Ga6": [7.08, 8.47, 6.9], "Ga7": [9.46, 3.85, 11.31], "Ga8": [-0.04, 5.05, 2.87], "Ga9": [3.82, 7.33, 9.22], "Ga10": [5.87, 5.67, 7.28], "Ga13": [1.42, 10.66, 9.28], "Ga14": [4.21, 1.5, 7.9], "In16": [0.9, 5.52, 9.96], "In17": [9.14, 0.0, 10.91], "In18": [3.93, 9.71, 6.98], "In19": [6.98, 8.64, 10.28], "In20": [1.91, 6.74, 6.66], "In26": [7.94, 1.76, 3.02], "In28": [6.18, 1.36, 10.87], "In29": [6.43, 5.01, 0.99], "O31": [1.44, 2.32, 8.4], "O32": [5.68, 3.02, 1.11], "O33": [9.85, 5.94, 4.28], "O34": [5.86, 9.1, 1.21], "O35": [7.27, 10.8, 9.93], "O36": [4.81, 5.77, 8.89], "O37": [4.2, 0.61, 0.41], "O38": [7.36, 0.49, 1.49], "O39": [4.94, 8.67, 9.67], "O40": [3.06, 7.33, 5.0], "O41": [2.36, 7.05, 10.4], "O42": [8.88, 2.03, 8.94], "O43": [2.67, 4.21, 10.67], "O44": [-0.26, 0.92, 6.75], "O47": [10.72, 3.6, 9.95], "O49": [2.97, 8.08, 7.79], "O51": [7.89, 4.2, 10.52], "O52": [2.44, 10.16, 5.64], "O53": [7.48, 1.36, 6.61], "O54": [4.66, 6.12, 1.13], "O55": [9.22, 9.06, 10.54], "O56": [1.52, 4.93, 5.62], "O57": [1.54, 1.9, 1.28], "O59": [10.06, 0.07, 1.77], "O61": [1.76, 5.53, 2.66], "O63": [1.89, 2.21, 5.33], "O64": [2.11, 10.04, 10.91], "O65": [9.37, 2.61, 1.75], "O66": [4.01, 3.97, 3.21], "O67": [5.93, 9.96, 6.95], "O68": [3.12, 8.48, 2.08], "O69": [3.18, 11.12, 8.59], "O71": [5.46, 7.41, 6.77], "O72": [7.82, 7.6, 5.47], "O73": [10.28, 3.38, 6.79], "O76": [3.86, 3.28, 7.76], "O79": [10.19, 5.32, 1.26], "O80": [9.65, 1.37, 4.28], "O81": [7.32, 4.74, 7.75], "O82": [7.44, 6.79, 0.34], "O83": [0.01, 0.75, 9.65], "O84": [5.24, 5.23, 5.51], "O87": [2.06, 5.29, 8.24], "O88": [5.82, 1.71, 8.79], "O89": [0.36, 3.32, 3.51], "Zn90": [7.05, 11.14, 8.07], "Zn91": [4.15, 10.25, 10.22], "Zn92": [3.24, 4.85, 1.5], "Zn94": [10.38, 5.21, 6.06], "Zn95": [1.51, 2.57, 10.47], "Zn96": [7.22, 2.86, 7.83], "Zn98": [2.28, 4.0, 4.08], "Zn99": [2.17, 3.56, 6.84], "Zn101": [0.71, 10.09, 6.37], "Zn102": [4.75, 2.22, 2.57], "Zn103": [8.13, 5.78, 9.33], "Zn104": [2.24, 7.24, 3.32], "Re105": [-0.36, 2.14, 8.18]}}, {"charge": "+2", "unpaired_electrons": 0, "carriers": "on or beside the defect", "lowest_of_the_charges_tried_at_fermi_levels": "above 2.01 eV", "formation_energy_in_r2scan_ev": -1.58, "correction_included_in_hse06_ev": 0.27, "bonds_of_the_added_Re": "O at 1.76, O at 1.82, O at 1.99, O at 2.00, O at 2.17, O at 2.26 Å", "unpaired_electrons_tried_in_either_method": [0, 2], "starts": {"HSE06": 1, "r²SCAN": 14}, "largest_force_ev_per_angstrom": 0.05, "relaxed_positions_of_atoms_that_moved_over_0.15_angstrom": {"Ga1": [1.89, 8.3, 0.71], "Ga2": [5.7, 4.27, 4.0], "Ga4": [3.53, 4.44, 9.05], "Ga6": [7.09, 8.46, 6.9], "Ga7": [9.45, 3.85, 11.3], "Ga8": [-0.06, 5.06, 2.87], "Ga9": [3.82, 7.31, 9.21], "Ga10": [5.85, 5.63, 7.26], "Ga13": [1.42, 10.7, 9.3], "Ga14": [4.22, 1.52, 7.89], "Ga15": [-0.01, 2.3, 5.14], "In16": [0.9, 5.5, 9.92], "In17": [9.18, 0.05, 10.87], "In18": [3.91, 9.73, 6.98], "In19": [6.99, 8.65, 10.28], "In20": [1.92, 6.75, 6.64], "In26": [7.91, 1.76, 2.99], "In28": [6.21, 1.34, 10.85], "In29": [6.45, 5.01, 0.98], "O31": [1.44, 2.36, 8.33], "O32": [5.79, 2.98, 1.15], "O33": [9.86, 5.98, 4.28], "O34": [5.86, 9.09, 1.2], "O35": [7.28, 10.79, 9.92], "O36": [4.8, 5.74, 8.88], "O37": [4.21, 0.61, 0.41], "O38": [7.39, 0.45, 1.47], "O39": [4.94, 8.64, 9.68], "O40": [3.09, 7.35, 4.99], "O41": [2.36, 7.02, 10.4], "O42": [8.88, 1.96, 8.95], "O43": [2.67, 4.15, 10.64], "O44": [-0.26, 0.93, 6.59], "O45": [4.26, 0.9, 6.15], "O47": [10.73, 3.62, 9.98], "O49": [2.97, 8.08, 7.79], "O51": [7.89, 4.22, 10.49], "O52": [2.42, 10.16, 5.64], "O53": [7.48, 1.36, 6.59], "O54": [4.66, 6.09, 1.13], "O55": [9.23, 9.08, 10.53], "O56": [1.54, 4.95, 5.59], "O57": [1.57, 1.95, 1.35], "O59": [10.13, 0.04, 1.72], "O61": [1.75, 5.51, 2.63], "O63": [1.9, 2.22, 5.25], "O64": [2.15, 10.02, 10.91], "O65": [9.35, 2.57, 1.69], "O66": [4.01, 3.96, 3.18], "O67": [5.93, 9.94, 6.97], "O68": [3.13, 8.42, 2.07], "O69": [3.19, 11.13, 8.6], "O71": [5.47, 7.38, 6.77], "O72": [7.82, 7.59, 5.46], "O73": [10.24, 3.39, 6.7], "O76": [3.88, 3.29, 7.7], "O79": [10.13, 5.33, 1.28], "O81": [7.33, 4.73, 7.74], "O82": [7.44, 6.8, 0.34], "O83": [0.12, 0.83, 9.78], "O84": [5.24, 5.22, 5.49], "O87": [2.07, 5.3, 8.21], "O88": [5.82, 1.72, 8.79], "O89": [0.31, 3.33, 3.49], "Zn90": [7.07, 11.14, 8.05], "Zn91": [4.16, 10.24, 10.22], "Zn92": [3.22, 4.82, 1.46], "Zn94": [10.38, 5.2, 6.05], "Zn95": [1.43, 2.51, 10.48], "Zn96": [7.3, 2.84, 7.85], "Zn98": [2.26, 3.95, 4.04], "Zn99": [2.14, 3.55, 6.8], "Zn102": [4.75, 2.2, 2.56], "Zn103": [8.15, 5.78, 9.3], "Zn104": [2.26, 7.19, 3.32], "Re105": [-0.36, 2.17, 8.15]}}, {"charge": "+1", "unpaired_electrons": 3, "carriers": "on or beside the defect", "formation_energy_in_r2scan_ev": 0.95, "correction_included_in_hse06_ev": 0.1, "bonds_of_the_added_Re": "O at 1.90, O at 2.02, O at 2.03, O at 2.04, O at 2.07 Å", "atoms_with_most_spin": [{"atom": "Re105", "spin": 2.27}, {"atom": "O42", "spin": 0.17, "from_the_added_atom_angstrom": 1.9, "bonds": "Re at 1.90, Zn at 2.19, In at 2.25 Å"}], "other_minima": [{"uncorrected_energy_over_this_in_hse06_ev": -0.21, "unpaired_electrons": 3, "carriers": "some away from the defect"}], "unpaired_electrons_tried_in_either_method": [1, 3], "starts": {"HSE06": 2, "r²SCAN": 11}, "largest_force_ev_per_angstrom": 0.015, "relaxed_positions_of_atoms_that_moved_over_0.15_angstrom": {"Ga2": [5.64, 4.26, 3.81], "Ga7": [9.49, 3.81, 11.19], "Ga9": [3.86, 7.17, 9.29], "Ga10": [5.54, 5.19, 7.23], "Ga14": [4.06, 1.64, 7.99], "In16": [0.9, 5.53, 9.91], "In17": [9.13, 0.14, 10.74], "In18": [3.91, 9.66, 7.03], "In20": [1.9, 6.88, 6.71], "In23": [10.53, 9.67, 2.95], "In28": [6.18, 1.31, 10.8], "O31": [2.57, 2.47, 8.71], "O32": [6.13, 2.88, 1.24], "O35": [7.05, 10.72, 9.85], "O36": [4.67, 5.55, 9.01], "O39": [4.95, 8.55, 9.74], "O40": [3.21, 7.57, 5.13], "O41": [2.37, 7.01, 10.46], "O42": [8.9, 1.71, 9.15], "O43": [2.54, 4.28, 10.61], "O44": [-0.2, 0.95, 6.58], "O49": [2.99, 8.06, 7.94], "O51": [7.94, 4.29, 10.37], "O56": [1.63, 5.31, 5.3], "O59": [10.18, 0.03, 1.54], "O63": [1.98, 2.33, 5.07], "O66": [4.0, 3.85, 2.87], "O67": [5.91, 9.75, 6.86], "O68": [3.06, 8.18, 2.26], "O71": [5.5, 7.08, 6.87], "O73": [10.43, 3.45, 6.75], "O76": [4.23, 3.73, 7.21], "O77": [1.14, 11.21, 3.29], "O79": [10.12, 5.29, 1.2], "O82": [7.42, 6.87, 0.47], "O84": [5.08, 5.21, 5.23], "O87": [1.93, 5.3, 8.11], "O88": [5.67, 1.89, 8.86], "Zn90": [7.06, 10.95, 7.97], "Zn91": [4.25, 10.18, 10.37], "Zn98": [2.15, 3.39, 3.19], "Zn99": [2.78, 3.95, 5.98], "Zn102": [4.8, 2.08, 2.44], "Zn103": [8.1, 5.71, 9.04], "Zn104": [2.36, 6.77, 3.66], "Re105": [-0.3, 2.17, 8.2]}}, {"charge": "0", "unpaired_electrons": 4, "carriers": "on or beside the defect", "formation_energy_in_r2scan_ev": 2.96, "bonds_of_the_added_Re": "O at 2.02, O at 2.03, O at 2.05, O at 2.07 Å", "atoms_with_most_spin": [{"atom": "Re105", "spin": 3.21}, {"atom": "O73", "spin": 0.15, "from_the_added_atom_angstrom": 2.0, "bonds": "Ga at 1.88, Zn at 1.91, Re at 2.02 Å"}, {"atom": "O44", "spin": 0.13, "from_the_added_atom_angstrom": 2.0, "bonds": "Ga at 2.01, Zn at 2.01, Re at 2.03, In at 2.27 Å"}, {"atom": "O47", "spin": 0.12, "from_the_added_atom_angstrom": 2.0, "bonds": "Ga at 1.87, Re at 2.05, In at 2.22, Zn at 2.30 Å"}], "unpaired_electrons_tried_in_either_method": [0, 2, 4], "starts": {"HSE06": 1, "r²SCAN": 12}, "largest_force_ev_per_angstrom": 0.018, "relaxed_positions_of_atoms_that_moved_over_0.15_angstrom": {"Ga1": [1.92, 8.3, 0.83], "Ga5": [3.0, 0.77, 4.87], "Ga11": [4.77, 7.9, 2.02], "Ga13": [1.59, 10.56, 9.23], "In27": [2.75, 11.01, 1.88], "O31": [2.56, 2.44, 8.68], "O34": [5.84, 9.2, 1.34], "O40": [3.07, 7.62, 5.29], "O54": [4.74, 6.21, 1.27], "O56": [1.59, 5.29, 5.52], "O57": [1.66, 1.89, 1.47], "O64": [2.17, 10.0, 10.9], "O68": [3.12, 8.74, 2.14], "O75": [5.62, 7.79, 3.69], "O83": [0.37, 0.86, 9.52], "Zn93": [7.55, 6.86, 3.63], "Zn98": [2.21, 3.23, 2.97], "Zn99": [3.01, 4.0, 5.77], "Zn104": [2.34, 6.37, 4.05], "Re105": [-0.09, 2.21, 8.02]}}, {"charge": "−1", "unpaired_electrons": 3, "carriers": "some spread over the cell", "bonds_of_the_added_Re": "O at 2.02, O at 2.02, O at 2.05, O at 2.07 Å", "atoms_with_most_spin": [{"atom": "Re105", "spin": 3.15}, {"atom": "O73", "spin": 0.14, "from_the_added_atom_angstrom": 2.0, "bonds": "Ga at 1.88, Zn at 1.91, Re at 2.02 Å"}, {"atom": "O44", "spin": 0.12, "from_the_added_atom_angstrom": 2.0, "bonds": "Ga at 2.01, Zn at 2.01, Re at 2.02, In at 2.27 Å"}, {"atom": "O47", "spin": 0.11, "from_the_added_atom_angstrom": 2.1, "bonds": "Ga at 1.87, Re at 2.05, In at 2.22, Zn at 2.28 Å"}], "other_minima": [{"uncorrected_energy_over_this_in_hse06_ev": 0.06, "unpaired_electrons": 5}], "unpaired_electrons_tried_in_either_method": [1, 3, 5], "starts": {"HSE06": 4, "r²SCAN": 14}, "largest_force_ev_per_angstrom": 0.025, "relaxed_positions_of_atoms_that_moved_over_0.15_angstrom": {"Ga1": [1.91, 8.31, 0.82], "Ga5": [3.0, 0.78, 4.87], "Ga11": [4.77, 7.91, 2.02], "Ga13": [1.59, 10.56, 9.22], "In27": [2.74, 11.02, 1.88], "O31": [2.59, 2.44, 8.7], "O40": [3.06, 7.64, 5.29], "O54": [4.73, 6.23, 1.28], "O56": [1.58, 5.3, 5.52], "O64": [2.17, 10.0, 10.89], "O68": [3.11, 8.75, 2.14], "O75": [5.61, 7.8, 3.7], "O83": [0.36, 0.86, 9.51], "Zn93": [7.54, 6.87, 3.63], "Zn96": [7.34, 2.69, 8.07], "Zn98": [2.21, 3.23, 2.97], "Zn99": [3.0, 4.01, 5.77], "Zn104": [2.33, 6.38, 4.05], "Re105": [-0.13, 2.2, 8.02]}}]}